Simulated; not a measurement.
{"material": "amorphous SiO₂/largely crystalline HfO₂ with an oxide layer of 50% Ra and 50% Zr", "family": "dipole layers between amorphous silica and largely crystalline hafnia", "design": {"dopant": "Zr", "codopant": "Ra", "share": 50}, "added_cations_1e14_per_cm2": {"Ra": 3.63, "Zr": 3.63}, "method": "Learned potentials made this structure. NEP89 quenched the two films, and PET-MAD relaxed them, and then, with every mass set to 25 u, melted the middle of the stack at 5000 K, held it at 3200 K for 4.5 ps, cooled it to 1400 K in 9 ps and then to 100 K, and relaxed it. r²SCAN at 500 eV (PAW, Γ point, dipole correction) then relaxed it for up to 12 steps, towards 0.12 eV/Å. Atoms tagged 0 stayed where the potentials put them, and those tagged 2 moved as one body. The undoped stacks' and crystalline oxides' values were calculated beforehand in the DFT code, with the same PAW files. A threshold shift is the vacuum step of a blank, which is the same stack with a layer of HfO₂, less this stack's.", "check_against_measurements": "This method missed its check: for six elements, differences between mean shifts were 0.32 V off, where 0.25 was allowed and predicting no change gives 0.44. That supports a large change's direction, and not its size. The other quantities are unchecked. No measured shift was compared for Ra. No measured shift was compared for Zr.", "limits": "There is no silicon channel, gate metal or fixed charge, and the layer was put at the interface by hand. The potentials have no explicit long-range electrostatics. PET-MAD's energies favour large dipoles more than r²SCAN's do, so it probably exaggerates differences between layers. The slab's free faces can set its gap. The melt's height is fixed by an assumed volume for each oxide, which the added thickness mostly repeats.", "note": "This is one small glass. Its step scatters from glass to glass by 0.6 to 1.2 V, depending on the layer, so only the mean of many is a prediction. A state's shares are as the DFT code divides it among the atoms, and another division would give other shares.", "zero_of_the_shifts": "The blank only adds HfO₂ to HfO₂, which should shift nothing, yet its vacuum step lies 0.26 ± 0.05 V from that of the stack with no layer, for an unknown cause. So the zero of these shifts is unsure by about that much, and those from the blank were mostly more negative than the measured ones.", "threshold_shift_of_all_cells_V": {"mean": -0.737, "standard_error": 0.071, "cells": 128, "mean_from_the_stack_with_no_layer": -0.472}, "r2SCAN": {"vacuum_step_hafnia_less_silica_eV": -0.208, "slab_gap_eV": 3.995, "highest_filled_state_shares": {"O": 0.94, "Si": 0.0, "Hf": 0.04, "Zr": 0.0, "Ra": 0.02}, "lowest_empty_state_shares": {"O": 0.53, "Si": 0.05, "Hf": 0.05, "Zr": 0.24, "Ra": 0.12}, "threshold_shift_V": -0.526, "largest_force_left_eV_per_angstrom": 0.068, "dopants": {"Ra": {"effective_coordination_number": 6.7, "oxygen_bond_angstrom": 2.821, "share_of_its_oxygens_on_Si": 0.23, "share_of_its_oxygens_on_Hf": 0.85}, "Zr": {"effective_coordination_number": 4.95, "oxygen_bond_angstrom": 2.066, "share_of_its_oxygens_on_Si": 0.61, "share_of_its_oxygens_on_Hf": 0.33}}, "Si_O_Si_bridges": 41, "oxygens_on_one_Si": 14, "O_O_bonds": 0}, "structure_from_the_learned_potentials": {"cell_angstrom": [10.5, 10.5, 30.0], "elements": "O O Si O O O O O O O Si O O O Si Si O O Si Si O O Si Si O O Si O Si Si O Si Si Si Si Si O Si Si O Si O Si O O O O O Si O O O O O O Si O O O O O O O Si O O Si O O O O O O Hf Hf Hf O O O Hf O O O O O Hf O O O Hf Hf Hf O O O Hf O O O O O Hf O O O O O O O Hf O O O O Hf O Hf O O Hf Hf O O O Hf O O O O O Hf O Hf Hf Hf Hf O Hf O O O Hf O Hf O Zr O O O Ra O Zr O Zr Ra Zr O O O O Ra O O Ra", "tags": "10100010110100101111011010000011100011111111101011110000100000100001011122112221211122111112122221211212212122121111121221112222222111121112222111111111111111111111", "positions_angstrom": [[8.764, 9.05, 10.143], [10.096, 2.97, 6.253], [3.351, 0.35, 12.257], [10.276, 7.886, 8.376], [8.275, 9.634, 7.733], [0.673, 5.413, 7.494], [7.708, 3.226, 10.408], [6.567, 9.819, 5.588], [1.156, 6.19, 9.878], [9.259, 4.827, 13.104], [7.968, 6.648, 6.602], [5.542, 0.734, 16.414], [10.433, 0.871, 7.797], [6.603, 4.826, 8.594], [8.141, 5.901, 12.55], [10.237, 1.318, 6.243], [8.604, 8.372, 17.114], [9.55, 10.046, 12.235], [9.738, 10.268, 10.63], [2.086, 5.408, 10.906], [8.426, 7.992, 5.746], [0.831, 3.22, 13.811], [3.631, 6.966, 15.781], [3.906, 7.888, 8.152], [3.247, 6.483, 11.387], [9.047, 0.356, 5.618], [1.273, 0.52, 8.628], [5.052, 3.951, 6.772], [8.095, 9.594, 6.12], [8.754, 8.41, 8.684], [6.785, 5.316, 13.317], [4.11, 7.952, 11.229], [3.143, 2.506, 9.899], [2.573, 0.771, 6.088], [4.541, 2.48, 7.223], [5.128, 10.182, 6.253], [3.439, 9.257, 11.951], [0.13, 4.091, 12.642], [9.462, 8.738, 13.247], [6.368, 8.762, 15.969], [6.884, 4.633, 10.176], [5.377, 7.424, 12.018], [7.879, 8.262, 15.687], [2.763, 4.018, 10.392], [1.247, 5.195, 12.25], [2.347, 10.496, 7.524], [4.736, 6.881, 16.982], [4.578, 6.407, 8.003], [9.258, 2.857, 10.061], [10.26, 3.298, 11.264], [7.85, 5.728, 10.938], [9.208, 1.234, 10.197], [7.896, 7.128, 8.171], [5.435, 1.147, 6.935], [3.135, 2.264, 6.427], [9.962, 4.317, 7.215], [3.562, 1.403, 11.03], [4.354, 2.448, 8.83], [2.32, 7.533, 7.913], [6.473, 6.124, 6.245], [8.878, 5.3, 6.492], [1.109, 0.936, 5.408], [4.147, 8.378, 9.677], [0.96, 6.769, 8.388], [9.624, 3.639, 8.662], [4.681, 8.892, 7.138], [5.628, 5.337, 7.395], [1.793, 1.93, 9.232], [3.78, 10.468, 5.329], [1.922, 0.567, 13.009], [7.807, 6.723, 15.204], [0.741, 10.133, 9.922], [5.812, 5.742, 22.66], [7.067, 2.24, 24.242], [4.858, 2.522, 17.107], [10.458, 2.285, 20.333], [8.535, 5.744, 22.847], [5.812, 2.241, 22.66], [5.775, 0.491, 24.617], [6.302, 5.735, 16.046], [5.773, 7.497, 24.616], [4.215, 0.512, 20.981], [4.314, 0.891, 13.45], [1.721, 7.981, 20.3], [0.52, 3.993, 24.608], [9.651, 7.492, 23.135], [1.082, 9.053, 16.399], [8.421, 9.121, 19.681], [6.16, 3.738, 16.056], [6.519, 8.986, 20.67], [1.53, 0.19, 17.746], [7.069, 9.239, 24.242], [0.226, 9.186, 18.536], [3.287, 2.243, 22.856], [5.815, 9.237, 22.658], [9.649, 3.992, 23.134], [0.521, 0.492, 24.609], [10.226, 6.335, 18.632], [8.537, 9.241, 22.848], [4.726, 3.524, 20.954], [3.756, 3.623, 18.362], [4.399, 7.495, 23.146], [5.434, 9.334, 18.948], [8.216, 7.49, 24.665], [2.961, 3.992, 24.668], [4.52, 7.936, 21.015], [5.773, 3.995, 24.617], [5.85, 2.143, 18.902], [8.214, 3.992, 24.66], [1.812, 9.241, 24.242], [1.72, 0.168, 20.001], [0.519, 7.492, 24.609], [3.388, 1.044, 18.092], [3.383, 3.026, 15.79], [8.403, 7.227, 18.813], [8.478, 2.565, 19.802], [3.519, 2.233, 19.923], [0.563, 5.736, 22.652], [10.066, 4.214, 20.953], [1.813, 5.74, 24.24], [7.068, 5.742, 24.241], [9.815, 7.35, 20.997], [6.995, 0.43, 20.832], [3.564, 8.571, 15.33], [9.65, 0.493, 23.136], [3.284, 9.245, 22.856], [2.96, 0.493, 24.671], [3.285, 5.744, 22.854], [0.56, 2.24, 22.654], [8.216, 0.491, 24.663], [4.401, 0.493, 23.147], [9.787, 0.536, 21.082], [1.402, 7.557, 18.017], [3.349, 9.345, 20.154], [0.008, 9.262, 20.502], [4.401, 3.995, 23.145], [2.09, 5.856, 19.064], [6.711, 2.285, 20.683], [1.784, 3.122, 20.077], [0.562, 9.238, 22.654], [8.533, 2.242, 22.848], [1.814, 2.242, 24.24], [2.959, 7.492, 24.669], [0.66, 5.868, 20.524], [5.526, 4.489, 11.018], [4.85, 5.459, 12.666], [3.969, 3.69, 13.184], [7.055, 7.094, 20.274], [4.438, 6.077, 14.684], [8.15, 0.612, 17.912], [7.14, 5.971, 17.798], [1.826, 9.564, 14.681], [0.204, 1.646, 18.268], [2.683, 2.373, 14.114], [6.519, 2.258, 13.435], [4.85, 9.482, 17.016], [2.174, 6.528, 16.322], [1.878, 0.842, 15.674], [0.485, 8.472, 13.679], [8.569, 9.231, 14.542], [4.844, 5.764, 19.573], [2.99, 8.919, 18.136], [8.726, 7.41, 12.666], [1.411, 4.0, 17.245]]}, "structure_after_r2SCAN": {"cell_angstrom": [10.5, 10.5, 30.0], "elements": "O O Si O O O O O O O Si O O O Si Si O O Si Si O O Si Si O O Si O Si Si O Si Si Si Si Si O Si Si O Si O Si O O O O O Si O O O O O O Si O O O O O O O Si O O Si O O O O O O Hf Hf Hf O O O Hf O O O O O Hf O O O Hf Hf Hf O O O Hf O O O O O Hf O O O O O O O Hf O O O O Hf O Hf O O Hf Hf O O O Hf O O O O O Hf O Hf Hf Hf Hf O Hf O O O Hf O Hf O Zr O O O Ra O Zr O Zr Ra Zr O O O O Ra O O Ra", "tags": "10100010110100101111011010000011100011111111101011110000100000100001011122112221211122111112122221211212212122121111121221112222222111121112222111111111111111111111", "positions_angstrom": [[8.765, 9.094, 10.124], [10.096, 2.97, 6.253], [3.37, 0.51, 12.284], [10.276, 7.886, 8.376], [8.275, 9.634, 7.733], [0.673, 5.413, 7.494], [7.74, 3.291, 10.434], [6.567, 9.819, 5.588], [1.175, 6.241, 9.888], [9.325, 4.904, 13.072], [7.968, 6.648, 6.602], [5.625, 1.261, 16.289], [10.433, 0.871, 7.797], [6.603, 4.826, 8.594], [8.254, 6.015, 12.502], [10.237, 1.318, 6.243], [8.732, 8.802, 17.135], [9.736, 10.061, 12.187], [9.781, 10.288, 10.602], [2.15, 5.494, 10.907], [8.426, 7.992, 5.746], [0.853, 3.292, 13.799], [3.832, 7.388, 15.784], [3.906, 7.888, 8.152], [3.278, 6.603, 11.397], [9.047, 0.356, 5.618], [1.273, 0.52, 8.628], [5.052, 3.951, 6.772], [8.095, 9.594, 6.12], [8.754, 8.41, 8.684], [6.906, 5.543, 13.313], [4.125, 8.086, 11.222], [3.128, 2.574, 9.882], [2.573, 0.771, 6.088], [4.541, 2.48, 7.223], [5.128, 10.182, 6.253], [3.501, 9.423, 11.926], [0.188, 4.155, 12.62], [9.661, 8.809, 13.249], [6.578, 9.36, 15.904], [6.927, 4.706, 10.195], [5.426, 7.597, 11.968], [8.024, 8.668, 15.703], [2.788, 4.113, 10.317], [1.318, 5.253, 12.245], [2.347, 10.496, 7.524], [4.965, 7.396, 16.967], [4.578, 6.407, 8.003], [9.278, 2.892, 10.082], [10.32, 3.356, 11.241], [7.954, 5.81, 10.888], [9.266, 1.267, 10.188], [7.896, 7.128, 8.171], [5.435, 1.147, 6.935], [3.135, 2.264, 6.427], [9.962, 4.317, 7.215], [3.542, 1.545, 11.052], [4.354, 2.448, 8.83], [2.32, 7.533, 7.913], [6.473, 6.124, 6.245], [8.878, 5.3, 6.492], [1.109, 0.936, 5.408], [4.134, 8.441, 9.648], [0.96, 6.769, 8.388], [9.624, 3.639, 8.662], [4.681, 8.892, 7.138], [5.628, 5.337, 7.395], [1.794, 1.949, 9.208], [3.78, 10.468, 5.329], [1.938, 0.71, 13.023], [7.868, 7.122, 15.247], [0.768, 10.109, 9.885], [6.023, 6.348, 22.654], [7.278, 2.846, 24.235], [4.925, 3.004, 17.116], [10.562, 2.872, 20.278], [8.746, 6.351, 22.841], [6.024, 2.847, 22.653], [5.986, 1.098, 24.61], [6.469, 6.135, 16.188], [5.984, 8.103, 24.61], [4.394, 1.104, 20.962], [4.323, 1.105, 13.458], [1.904, 8.557, 20.292], [0.731, 4.599, 24.602], [9.862, 8.099, 23.128], [1.162, 9.438, 16.403], [8.608, 9.672, 19.692], [6.288, 4.153, 16.084], [6.682, 9.588, 20.643], [1.654, 0.693, 17.722], [7.28, 9.845, 24.235], [0.398, 9.716, 18.538], [3.498, 2.85, 22.85], [6.026, 9.844, 22.652], [9.86, 4.599, 23.127], [0.732, 1.098, 24.603], [10.424, 6.862, 18.656], [8.748, 9.848, 22.842], [4.884, 4.095, 20.958], [3.905, 4.182, 18.344], [4.61, 8.102, 23.14], [5.681, 9.936, 18.855], [8.427, 8.097, 24.658], [3.172, 4.599, 24.662], [4.71, 8.585, 20.991], [5.984, 4.601, 24.61], [5.942, 2.652, 18.898], [8.425, 4.599, 24.654], [2.023, 9.848, 24.235], [1.873, 0.695, 19.993], [0.73, 8.099, 24.603], [3.511, 1.561, 18.122], [3.434, 3.391, 15.781], [8.597, 7.746, 18.884], [8.597, 3.19, 19.763], [3.665, 2.843, 19.913], [0.774, 6.343, 22.646], [10.23, 4.798, 20.967], [2.024, 6.347, 24.234], [7.279, 6.349, 24.235], [10.005, 7.92, 20.988], [7.19, 1.025, 20.814], [3.745, 8.973, 15.291], [9.861, 1.1, 23.129], [3.496, 9.851, 22.85], [3.172, 1.1, 24.665], [3.496, 6.35, 22.848], [0.771, 2.847, 22.648], [8.427, 1.098, 24.657], [4.612, 1.1, 23.141], [9.97, 1.137, 21.067], [1.593, 8.064, 18.047], [3.512, 9.948, 20.112], [0.181, 9.848, 20.5], [4.612, 4.601, 23.138], [2.302, 6.411, 19.113], [6.841, 2.866, 20.645], [1.898, 3.677, 20.029], [0.773, 9.844, 22.648], [8.744, 2.848, 22.841], [2.025, 2.848, 24.234], [3.17, 8.099, 24.663], [0.862, 6.422, 20.53], [5.584, 4.675, 11.052], [4.966, 5.667, 12.733], [4.03, 3.942, 13.213], [7.226, 7.694, 20.315], [4.57, 6.425, 14.707], [8.241, 1.094, 17.952], [7.364, 6.398, 17.888], [1.926, 9.786, 14.687], [0.338, 2.143, 18.233], [2.758, 2.579, 14.16], [6.506, 2.519, 13.744], [5.016, 9.992, 16.959], [2.385, 6.998, 16.368], [2.067, 1.136, 15.656], [0.677, 8.541, 13.704], [8.812, 9.445, 14.495], [5.052, 6.333, 19.63], [3.169, 9.452, 18.102], [8.898, 7.496, 12.656], [1.507, 4.539, 17.256]]}, "run_times": ["melt and quench of 2 cells with the learned potential PET-MAD, 64 runs (164 atoms): 1,951 to 5,797 s each on 4 vCPUs (AMD EPYC, Intel Xeon).", "r²SCAN relaxation, 128 runs (164 atoms): 260 to 1,866 s each on 16 vCPUs (AMD EPYC, Intel Xeon).", "HSE06 single point, 4 runs (164 atoms): 632 to 1,075 s each on 16 vCPUs (AMD EPYC, Intel Xeon)."]}